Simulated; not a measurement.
{"formula": "Bi2TeS5", "space_group": "Cmcm", "property": "orbital make-up of the electronic states", "method": {"name": "r²SCAN+rVV10, with Löwdin's projections of the states", "program": "our DFT code", "known_error": "In our tests on 61 crystals, our DFT code and VASP agreed within 0.05 eV on a centre and 1 point on a share nine times in ten, but another choice of orbitals often changes a share by 10 to 60% of itself, and typically moves a centre by 0.1 eV, or by 0.3 for an early metal's d and 0.7 for a metal's p."}, "notes": ["Our DFT code projects the states on free atoms' orbitals, made orthogonal by Löwdin's method, and our own script averages over energy, so counts and shares are approximate.", "A shell's centre is the mean energy of the middle 80% of its filled states, over all its element's atoms, and its marks are the means around their 10% and 90% points. Its count includes its share of the bonds, so a formally empty shell has one too.", "Energies are from the valence-band top, and states are counted down to −17 eV. A shell may have gaps between its marks, so its centre is a mean and needn't be a level. Weight in a distant band can pull a mark far out, and the centre too.", "The shares of the highest filled and the lowest empty state are means over any states that are degenerate with them. Those within 0.3 eV can differ, since a flatter band nearby can outweigh that state.", "The rest of the states lies in shells that aren't named, such as most elements' outer s, or in no orbital, as between the atoms.", "These states are calculated without spin–orbit coupling, which would split Bi 6p and Te 5p, and could mix or swap the make-up of the band edges.", "The remaining notes are on the crystal's structure and ground state.", "The ground state's two gaps alone don't show whether spin–orbit coupling has inverted the bands.", "Without spin–orbit coupling, the gap in r²SCAN+rVV10 of a compound of Pb, Bi or Po can be far wider than the real one, as it is in PbTe and Bi₂Te₃."], "structure": {"cell": {"a": 5.502, "b": 13.951, "c": 12.69}, "sites": [["Bi", "8f", 0, 0.1678, 0.0675], ["Te", "4c", 0, 0.8341, 0.25], ["S", "4c", 0, 0.2904, 0.25], ["S", "8f", 0, 0.0522, 0.6133], ["S", "8f", 0, 0.3144, 0.5579]], "relaxed_in": "r²SCAN+rVV10", "starting_structure": "a calculated one from the Alexandria database"}, "values": {"filled_shells": {"Bi 6s": {"electrons_per_atom": 1.9, "centre_eV": -10.02, "lower_mark_eV": -13.6, "upper_mark_eV": -3.2}, "Bi 6p": {"electrons_per_atom": 2.2, "centre_eV": null, "lower_mark_eV": null, "upper_mark_eV": -1.8}, "Te 5s": {"electrons_per_atom": 1.9, "centre_eV": -11.6, "lower_mark_eV": -14.8, "upper_mark_eV": -4.0}, "Te 5p": {"electrons_per_atom": 3.1, "centre_eV": null, "lower_mark_eV": null, "upper_mark_eV": -2.3}, "S 3p": {"electrons_per_atom": 4.6, "centre_eV": -2.11, "lower_mark_eV": -5.4, "upper_mark_eV": -0.6}}, "shares_within_0.3_eV_of_the_valence_band_top_percent": {"S 3p": 80, "Bi 6s": 9, "Bi 6p": 4, "Te 5s": 2, "Te 5p": 2, "the rest": 2}, "shares_within_0.3_eV_of_the_conduction_band_bottom_percent": {"Te 5p": 43, "S 3p": 38, "Bi 6p": 6, "Te 5s": 1, "Bi 6s": 1, "the rest": 10}, "shares_of_the_highest_filled_state_percent": {"S 3p": 77, "Bi 6s": 10, "Te 5s": 5, "Te 5p": 5, "Bi 6p": 1, "the rest": 2}, "shares_of_the_lowest_empty_state_percent": {"Te 5p": 47, "S 3p": 32, "Bi 6p": 9, "Bi 6s": 1, "the rest": 12}}, "ground_state": {"method": "r²SCAN+rVV10", "program": "our DFT code", "energy_above_hull_meV_per_atom": 122, "magnetic_order": "none"}, "notes_on_the_results": {"notes": ["Part of Bi 6p lies far down, among the s bands, which pull its lower mark down to −12.2 eV, and can pull its centre too, which comes out at −4.32 eV, so neither is given as a value.", "Part of Te 5p lies far down, among the s bands, which pull its lower mark down to −11.8 eV, and can pull its centre too, which comes out at −4.91 eV, so neither is given as a value."]}, "run_times": {"this_property": ["Our DFT code, r²SCAN+rVV10 single point with density of states (16 atoms, 108 k-points, 605-point k-mesh for the density of states): 37 s on 16 vCPUs (AMD EPYC)."]}}